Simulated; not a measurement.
{"formula": "CaZr(PO4)2", "space_group": "C2/m", "property": "refractive index and optical absorption", "method": {"name": "r²SCAN by independent particles, moved to HSE06's gap, without excitons, local fields, phonons or spin–orbit coupling", "program": "dft", "known_error": "In our tests on 54 crystals with direct gaps over 1.2 eV, it missed the refractive index measured below the gap by 3% on average, while Abbe numbers were about a quarter too high, and absorption near the edge was often only half the measured."}, "notes": ["Coordinates of k are in the reciprocal axes of the conventional cell.", "The remaining notes are on the crystal's structure and ground state.", "The gap in r²SCAN is typically 20 to 30% too narrow, by our tests."], "caution": "The crystal's structure or ground state is in some doubt; see the notes after the results.", "values": {"refractive_index_at_long_wavelengths": 1.7, "electronic_permittivity": 2.88, "refractive_index_at_589_nm": 1.72, "refractive_index_at_589_nm_by_polarisation": {"along b": 1.69, "at 39° from c": 1.72, "at 39° from a": 1.74}, "birefringence_at_long_wavelengths": 0.051, "birefringence_at_589_nm": 0.055, "abbe_number": 53, "onset_of_direct_absorption_at_1_per_μm_eV": 5.68, "onset_above_band_gap_eV": 0.15, "onset_of_direct_absorption_at_10_per_μm_eV": 6.42, "direct_absorption_at_589_nm_per_μm": 0, "efficiency_of_an_ideal_solar_cell_0.5_μm_thick_by_direct_absorption_percent": 0.0}, "structure": {"cell": {"a": 8.202, "b": 5.353, "c": 7.196, "beta": 90.29}, "sites": [["Ca", "2a", 0, 0, 0], ["Zr", "2c", 0, 0, 0.5], ["P", "4i", 0.3578, 0, 0.7379], ["O", "4i", 0.2404, 0, 0.5706], ["O", "4i", 0.2755, 0, 0.923], ["O", "8j", 0.033, 0.2628, 0.2831]], "relaxed_in": "r²SCAN", "starting_structure": "a calculated one from the Open Quantum Materials Database"}, "ground_state": {"method": "r²SCAN", "program": "dft", "energy_above_hull_meV_per_atom": 42, "magnetic_order": "none"}, "notes_on_the_results": {"notes": ["Every transition is moved up by 1.21 eV, which makes the least direct gap 5.55 eV, as in HSE06. That is also its band gap, to within 0.02 eV.", "The transition across r²SCAN's least direct gap, at the zone-boundary point k = (1, 0, 0), is forbidden or nearly so: its Kane energy 2|p|²/m is under 0.01 eV. The first transition at that point whose mean Kane energy is 1 eV or more lies 1.86 eV higher.", "Some polarisation reaches 1 per μm at 5.65 eV, and at 6.23 eV all of them do, a spread of 0.58 eV. The first polarisation lies along b and the last at 4° from a, 90° apart. In between, the strongest absorption falls back to 2.0 per μm, at 6.02 eV.", "Up to 13 eV, the mean ε₂, smoothed by 0.1 eV, has peaks of 2.7 at 7.2 eV, 2.0 at 9.5 eV, 3.6 at 11.5 eV and 3.1 at 12.5 eV.", "The onsets share the error of HSE06's gap. In our tests on crystals other than halides to which it gave 4 to 6 eV, HSE06 missed 14 measured band gaps by 0.4 eV on average, nearly always too narrow, and 28 edges of absorption by as much, either way.", "The remaining notes are on the crystal's structure and ground state.", "The crystal lies 42 meV per atom above another structure of this formula, one from the Materials Project in space group Pnma."]}, "run_times": {"this_property": ["HSE06 single point with band energies (12 atoms, 45 k-points, bands at 6 k-points): 16 s on 16 vCPUs (AMD EPYC).", "r²SCAN single point with independent-particle optics (12 atoms, 96 k-points, 24-point k-mesh for the optics, 86 bands, k·p interpolation between the k-points): 32 s on 4 vCPUs (AMD EPYC).", "r²SCAN single point with independent-particle optics (12 atoms, 96 k-points, 1 k-point for the optics, 31 empty bands): 10 s on 4 vCPUs (AMD EPYC).", "Together these used 7.1 vCPU-minutes."]}}